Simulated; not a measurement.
{"formula": "ScSb", "space_group": "Fm-3m", "property": "phonon-limited electrical resistivity", "method": {"name": "Harmonic phonons and their coupling to the electrons by linear response in PBEsol, with spin–orbit coupling, and then the Boltzmann equation, whose result our own script scales to the converged plasma energy", "program": "dft", "known_error": "In our tests on 16 heavy metals it gave 0.6 to 1.3 times the measured resistivities, and typically 0.85 times."}, "notes": ["The mesh of phonons stands for a supercell 16 Å wide. The electrons' smearing of 0.4 eV, with which the phonons were calculated, can hide a weak charge-density wave. For the sums over the Fermi surface, the phonons and their coupling were interpolated onto a much denser mesh.", "The wire is a square one along an edge of the cubic cell, whose walls scatter every electron diffusely. Wires in other directions may differ: in our two tests on cubic metals, they gave up to 7% more in NiAl, and about twice as much in ReO₃.", "The mean free path isn't scaled to the converged plasma energy, and its convergence with the mesh for the Fermi surface wasn't checked. With an eighth of the points on the mesh for the Fermi surface, the resistivity comes out within 1%, and the wire's differs by under 1%. The full mesh's density of states is within 3% of the converged one. The phonons' own mesh wasn't refined.", "In our tests on 19 superconductors, which were without spin–orbit coupling, λ in PBEsol missed the value inferred from experiment by a factor of 1.4 on average.", "It's in PBEsol since we don't run r²SCAN's linear response with spin–orbit coupling."], "caution": "Some of these results are doubtful; see the notes after them.", "values": {"resistivity_300K_microohm_cm": 16, "resistivity_rise_300K_percent_per_K": 0.37, "resistivity_77K_microohm_cm": 2.2, "resistivity_of_8nm_wire_along_best_of_three_axes_300K_microohm_cm": 49, "current_weighted_mean_free_path_300K_nm": 24, "drude_lifetime_300K_fs": 34, "electronic_thermal_conductivity_by_wiedemann_franz_300K_W_per_m_K": 46, "plasma_energy_eV": 3.0, "root_mean_square_fermi_speed_1e6_m_per_s": 0.67, "states_of_both_spins_at_fermi_level_per_eV_per_atom": 0.19, "electron_phonon_coupling_lambda": 0.12, "transport_electron_phonon_coupling": 0.13, "phonon_energy_below_which_half_of_the_transport_coupling_lies_meV": 26, "phonon_energy_below_which_half_of_the_resistivity_at_77K_lies_meV": 11}, "structure": {"cell": {"a": 5.859}, "sites": [["Sc", "4a", 0, 0, 0], ["Sb", "4b", 0.5, 0.5, 0.5]], "relaxed_in": "r²SCAN+rVV10", "starting_structure": "a measured one from the Crystallography Open Database"}, "ground_state": {"method": "r²SCAN+rVV10", "program": "dft", "energy_above_hull_meV_per_atom": 0, "magnetic_order": "none"}, "notes_on_the_results": {"notes": ["The values aren't for the structure given, but for the one to which it relaxes again in PBEsol without dispersion forces or spin–orbit coupling, where its volume is 2.8% smaller.", "In μΩ cm, the resistivity is 1207 times the transport coupling, λ_tr, over the square of the plasma energy in eV, times 0.94 for how fully 300 K excites the phonons, and times 0.99 for the rest: the current favours the states that scatter least, and the bands change within kT of the Fermi level. The rise with temperature and the value at 77 K are by Ziman's formula, which at 77 K lay 10 to 80% above the full Boltzmann equation in our tests."]}, "run_times": {"this_property": ["PBEsol single point (2 atoms, 6×6×6 k-mesh): 2 s on 4 vCPUs (AMD EPYC).", "PBEsol relaxation, 2 runs (2 atoms): 6 s (12×12×12 k-mesh, 5 steps) and 6 s (16×16×16 k-mesh, 4 steps) on 4 vCPUs (AMD EPYC).", "PBEsol+SOC DFPT electron–phonon coupling with its ground state, Boltzmann resistivity and Eliashberg equations (2 atoms, 12×12×12 k-mesh, 4×4×4 q-mesh, 28×28×28 fine k- and q-mesh): 1.9 min on 60 vCPUs (AMD EPYC).", "Together these used 1.9 vCPU-hours."]}}